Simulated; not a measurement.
{"formula": "Eu2TeF2", "space_group": "I4/mmm", "property": "orbital make-up of the electronic states", "method": {"name": "r²SCAN, with Löwdin's projections of the states", "program": "our DFT code", "known_error": "In our tests on 61 crystals, our DFT code and VASP agreed within 0.05 eV on a centre and 1 point on a share nine times in ten, but another choice of orbitals often changes a share by 10 to 60% of itself, and typically moves a centre by 0.1 eV, or by 0.3 for an early metal's d and 0.7 for a metal's p."}, "notes": ["Our DFT code projects the states on free atoms' orbitals, made orthogonal by Löwdin's method, and our own script averages over energy, so counts and shares are approximate.", "A shell's centre is the mean energy of the middle 80% of its filled states, over all its element's atoms, and its marks are the means around their 10% and 90% points. Its count includes its share of the bonds, so a formally empty shell has one too.", "What a shell has below the lowest energy that is counted, as in the 2s bands of N, O and F, is left out, so its count can be short.", "Energies are from the valence-band top, and states are counted down to −12 eV, or −17 for Te 5s. A shell may have gaps between its marks, so its centre is a mean and needn't be a level. Weight in a distant band can pull a mark far out, and the centre too.", "The shares of the highest filled and the lowest empty state are means over any states that are degenerate with them. Those within 0.3 eV can differ, since a flatter band nearby can outweigh that state.", "The rest of the states lies in shells that aren't named, such as most elements' outer s, or in no orbital, as between the atoms. Most metals' empty p shells aren't projected on, so their neighbours' counts and shares take in part of that weight.", "The d shell of Eu is wide enough to take in part of the neighbours' states, so its weight in the filled states can be too high.", "These states are calculated without spin–orbit coupling, which would split Eu 4f and Te 5p, and could mix or swap the make-up of the band edges.", "The remaining notes are on the crystal's structure and ground state.", "r²SCAN can make the volume of a compound of divalent Eu 5% too small.", "r²SCAN puts europium's filled 4f states too high, so the real gap may be much wider than r²SCAN's.", "The ground state's two gaps alone don't show whether spin–orbit coupling has inverted the bands.", "With spin–orbit coupling a gap in r²SCAN is usually too narrow, unless the bands are inverted, so it needn't be nearer the real one than the gap without.", "r²SCAN can choose the wrong magnetic order, or give one to a crystal that really has none."], "caution": "The crystal's structure or ground state is in some doubt; see the notes after the results.", "values": {"filled_shells": {"Eu 5d": {"electrons_per_atom": 1.0, "centre_eV": -5.66, "lower_mark_eV": -10.7, "upper_mark_eV": -1.9}, "Eu 4f": {"electrons_per_atom": 7.0, "centre_eV": -0.14, "lower_mark_eV": -0.2, "upper_mark_eV": 0.0}, "Te 5s": {"electrons_per_atom": 1.6, "centre_eV": -11.64, "lower_mark_eV": -11.9, "upper_mark_eV": -11.2}, "Te 5p": {"electrons_per_atom": 4.6, "centre_eV": -3.23, "lower_mark_eV": -4.2, "upper_mark_eV": -2.1}, "F 2p": {"electrons_per_atom": 5.5, "centre_eV": -7.62, "lower_mark_eV": -8.1, "upper_mark_eV": -7.1}}, "shares_within_0.3_eV_of_the_valence_band_top_percent": {"Eu 4f": 98, "Eu 5d": 1}, "shares_within_0.3_eV_of_the_conduction_band_bottom_percent": {"Eu 5d": 67, "Eu 4f": 4, "F 2p": 4, "Te 5p": 1, "the rest": 24}, "shares_of_the_highest_filled_state_percent": {"Eu 4f": 93, "Te 5p": 5, "Eu 5d": 2}, "shares_of_the_lowest_empty_state_percent": {"Eu 5d": 68, "Eu 4f": 10, "F 2p": 5, "Te 5s": 1, "the rest": 15}, "other_spins_edge_below_the_valence_band_top_eV": 1.79, "other_spins_edge_above_the_conduction_band_bottom_eV": 0.72, "top_and_bottom_have_opposite_spins": false}, "structure": {"cell": {"a": 4.115, "c": 13.064}, "sites": [["Eu", "4e", 0, 0, 0.3572], ["Te", "2a", 0, 0, 0], ["F", "4d", 0, 0.5, 0.25]], "relaxed_in": "r²SCAN", "starting_structure": "a calculated one, made by putting other elements into a structure from the Materials Project or the Crystallography Open Database and relaxing it with the learned potential PET-OMat"}, "ground_state": {"method": "r²SCAN", "program": "our DFT code", "energy_above_hull_meV_per_atom": 3, "magnetic_order": "ferromagnetic", "kind_of_order_is_decided_in_this_method": false}, "notes_on_the_results": {"notes": ["The remaining notes are on the crystal's structure and ground state.", "The magnetic order is undecided, since the lowest states are too close to rank with confidence.", "The gap depends on the order: in r²SCAN and on the same k-points, another state, with opposed spins and no net moment, has a gap that is 0.19 eV wider."]}, "run_times": {"this_property": ["Our DFT code, r²SCAN single point with density of states (5 atoms, 8×8×8 k-mesh, 14×14×14 k-mesh for the density of states, spin-polarised): 9 s on 16 vCPUs (AMD EPYC)."]}}